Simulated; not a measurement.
{"formula": "Y5RuSi2", "space_group": "Pbam", "property": "relaxed structure and formation energy", "method": {"name": "r²SCAN", "program": "dft", "known_error": "On alloys and other crystals with few anions or none in our tests, it missed measured formation enthalpies by 0.05 eV per atom and volumes by 1.5% on average. Its competing phases and elements may have used any of our builds. Put on one zero, their energies agreed within 0.13 meV per atom in nine of ten, but about one magnetic run in fifty ended in another state."}, "notes": ["The hull is built from a list of measured and predicted phases of these elements, in the same method. Most of those were relaxed by a learned potential and then loosely by DFT, which in a few left the potential's cell as it was.", "In our tests the cohesive energies of 22 transition metals missed by 0.4 eV per atom on average, and a compound carries its elements' errors in proportion.", "The states at the Fermi level are averaged over about 0.1 eV.", "A label such as Y1 counts that element's sites, in the structure's order.", "The formation energy is relative to hcp Y (ferromagnetic in r²SCAN, unlike the real metal; the moments lower that metal by about 40 meV per Y atom), hcp Ru and diamond Si.", "Our list of phases has no other structure of this formula, so none was compared."], "caution": "Some of these results are doubtful; see the notes after them.", "structure": {"cell": {"a": 7.698, "b": 11.704, "c": 4.377}, "sites": [["Y", "2a", 0, 0, 0], ["Y", "4g", 0.1491, 0.2953, 0], ["Y", "4h", 0.1906, 0.576, 0.5], ["Ru", "2c", 0, 0.5, 0], ["Si", "4h", 0.0661, 0.8301, 0.5]], "relaxed_in": "r²SCAN", "before_relaxation": {"source": "a guess, made by putting other elements into a known structure and scaling its cell", "space_group": "Pbam", "cell": {"a": 7.618, "b": 11.587, "c": 4.41}, "sites": [["Y", "2a", 0, 0, 0], ["Y", "4g", 0.1282, 0.3014, 0], ["Y", "4h", 0.1909, 0.566, 0.5], ["Ru", "2c", 0, 0.5, 0], ["Si", "4h", 0.0834, 0.8294, 0.5]]}}, "values": {"formation_energy_eV_per_atom": -0.613, "energy_above_hull_meV_per_atom": 32, "cohesive_energy_eV_per_atom": 5.14, "band_gap_eV": 0.0, "states_at_fermi_level_per_eV_per_atom": 0.71, "unenhanced_sommerfeld_coefficient_mJ_per_K2_per_mol_of_atoms": 1.68, "density_g_per_cm3": 5.07, "volume_Å3_per_atom": 24.65, "magnetic_order": "ferromagnetic", "kind_of_order_is_decided_in_this_method": false, "net_moment_μB_per_formula_unit": 0.37, "dimensions_of_bonding": 3, "is_polar": false, "nearest_neighbours_Å": {"Y–Ru": 2.66, "Y–Si": 3.0}, "neighbours": {"Y1": "4 Si at 3.00 Å and 8 Y (4 at 3.35, 2 at 3.61 and 2 at 3.64 Å)", "Y2": "1 Ru at 2.66 Å, 4 Si (2 at 3.11 and 2 at 3.12 Å) and 6 Y at 3.59 to 3.73 Å", "Y3": "2 Ru at 2.78 Å (104° apart), 3 Si (1 at 3.09, 1 at 3.12 and 1 at 3.43 Å) and 5 Y (2 at 3.35, 1 at 3.43 and 2 at 3.59 Å)", "Ru": "6 Y (2 at 2.66 and 4 at 2.78 Å) [octahedron, angles 76 to 104°]", "Si": "9 Y at 3.00 to 3.43 Å"}, "lowest_mixture_of_other_formulas": [{"formula": "Y5Si3", "space_group": "P6_3/mcm", "share_of_atoms": 0.548, "formation_energy_eV_per_atom": -0.784, "structure_is_from": "the Materials Project"}, {"formula": "Y5Ru2", "space_group": "C2/c", "share_of_atoms": 0.333, "formation_energy_eV_per_atom": -0.323, "structure_is_from": "the Materials Project"}, {"formula": "Y3Ru2Si3", "space_group": "Cmcm", "share_of_atoms": 0.119, "formation_energy_eV_per_atom": -0.914, "structure_is_from": "our own calculations"}], "energy_above_that_mixture_meV_per_atom": 32}, "notes_on_the_results": {"notes": ["DFT reaches this structure both by itself and after a learned potential has taken the relaxation's first steps. No distortion of lower symmetry was looked for, except any that an order of spins or orbitals brings, so the crystal may be unstable against one.", "The magnetic order is undecided, since no order with opposed spins was tried. DFT often gives a metal weak moments that the real one lacks, so this one's may not be real."]}, "run_times": {"relaxation_and_ground_state": ["The learned potential PET-MAD, first guess at the structure, which DFT may not use (16 atoms): 12 s on 4 vCPUs (AMD EPYC).", "r²SCAN single point, 3 runs (16 atoms): from 20 s (96 k-points, light settings) to 53 s (30 k-points, spin-polarised) on 4 vCPUs (Intel Xeon), summing to 2.0 min.", "r²SCAN single point, 3 runs (16 atoms, spin-polarised): from 7 s (96 k-points, light settings) to 22 s (240 k-points) on 16 vCPUs, summing to 42 s.", "r²SCAN relaxation, 3 runs (16 atoms, spin-polarised, 6 steps): from 39 s (36 k-points) to 88 s (120 k-points) on 16 vCPUs (Intel Xeon), summing to 3.0 min.", "r²SCAN single point with band energies (16 atoms, 240 k-points, bands at 126 k-points, spin-polarised): 2.0 min on 16 vCPUs (Intel Xeon).", "Together these used 1.7 vCPU-hours."]}}